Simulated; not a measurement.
{"formula": "Si", "space_group": "Fd-3m", "property": "an insulator's optical gap, which is its quasiparticle gap less the exciton's binding", "method": {"name": "G₀W₀ with the Wannier–Mott model, starting from the crystal as relaxed in r²SCAN", "program": "dft", "as_run": ["Optical gap by G₀W₀, with the Wannier–Mott model in place of the Bethe–Salpeter equation, in the DFT code, from r²SCAN's states on its structure from r²SCAN. Spin–orbit coupling, phonons and the ions' screening are left out."], "by_quantity": ["optical gap: G₀W₀ and the Wannier–Mott model, for the lowest exciton, which may be dark or indirect; estimated for the indirect exciton, with the direct one at 3.38 eV, and with the binding by the Wannier–Mott model"], "in_general": "The lowest singlet exciton's binding energy is taken off G₀W₀'s gap from r²SCAN, which copper can make 1 eV too low. Spin–orbit coupling, phonons and the ions' screening are left out. The result missed 45 measured optical gaps above 3 eV by 0.4 eV on average, against HSE06's 0.8. It was 0.3 eV too high in d⁰ and f⁰ oxides under 5 eV, probably partly because our basis is incomplete, and averaged 0.3 too low above 5 eV. The DFT code calculates the quasiparticle levels and solves the equation. Our own scripts extrapolate both in k-points and basis, subtract the binding from the gap, and use the Wannier–Mott formula for an exciton that is too wide.", "caveats": ["No parameter was fitted to measurement, but r²SCAN is G₀W₀'s usual start here because it came nearest to measured gaps in tests, which may have included this crystal."]}, "notes": ["Optical gap by G₀W₀, with the Wannier–Mott model in place of the Bethe–Salpeter equation, in the DFT code, from r²SCAN's states on its structure from r²SCAN. Spin–orbit coupling, phonons and the ions' screening are left out."], "structure": {"origin_choice": 2, "cell": {"a": 5.444}, "sites": [["Si", "8a", 0.125, 0.125, 0.125]], "relaxed_in": "r²SCAN", "starting_structure": "a measured one from the Crystallography Open Database"}, "values": {"optical_gap_by_G₀W₀_and_the_Wannier–Mott_model_in_eV": "1.32 (estimated for the indirect exciton, with the direct one at 3.38 eV, and with the binding by the Wannier–Mott model)", "energy_of_the_lowest_direct_exciton_by_G₀W₀_and_the_Wannier–Mott_model_in_eV": 3.38, "excess_of_the_least_direct_gap_over_the_band_gap_by_G₀W₀_before_the_exciton_in_eV": 2.07, "binding_energy_of_the_exciton_that_the_optical_gap_counts_in_eV": "0.01 (by the Wannier–Mott model)", "band_gap_by_G₀W₀_before_the_exciton_in_eV": 1.33, "is_found_to_have_a_dark_or_weak_lowest_exciton_with_no_bright_line_within_0.4_eV_(counted_as_no_if_its_brightness_isn't_calculated)": false}, "notes_on_the_results": {"notes": ["Band gap by G₀W₀: 1.33 eV, indirect, from Γ to a point near k = (0.86, 0, 0). The least direct gap is 3.39 eV, at Γ. Here k is in the reciprocal axes of the conventional cell.", "The bands' curvature at r²SCAN's least direct gap suggests an exciton with a radius of 45 Å, too wide for the equation's k-meshes, so the equation wasn't tried. The Wannier–Mott model stands in, with r²SCAN's masses and an electronic permittivity of 11.71 by perturbation theory. It gives a binding energy of 0.01 eV. The exciton's brightness isn't calculated.", "Optical gap: 1.32 eV, with a numerical error of about 0.06 eV. That is an estimate of the indirect exciton's energy. Only the direct exciton is calculated, which lies at 3.38 eV, and the indirect one is taken to be bound as strongly. Light makes an indirect exciton only with a phonon, so absorption begins weakly."], "on_the_method": {"caveats": ["The bands' curvature at r²SCAN's least direct gap suggests an exciton with a radius of 45 Å, too wide for the equation's k-meshes, so the equation wasn't tried. The Wannier–Mott model stands in, with r²SCAN's masses and an electronic permittivity of 11.71 by perturbation theory. It gives a binding energy of 0.01 eV.", "Optical gap: 1.32 eV, with a numerical error of about 0.06 eV. That is an estimate of the indirect exciton's energy."], "uncertainty_of_the_calculation": {"optical gap": "0.06 eV"}}}, "run_times": {"this_calculation": ["G₀W₀@r²SCAN quasiparticle energies with their ground state, 6 runs (2 atoms): from 1 s (2×2×2 k-mesh, 96 bands, 100 eV screening cutoff) to 62 s (2×2×2 k-mesh, 1,350 bands, 600 eV screening cutoff) on 4 vCPUs (Intel Xeon), summing to 2.4 min.", "r²SCAN single point with band energies, 2 runs (2 atoms): 1 s (8×8×8 k-mesh, bands at 24 k-points) and 3 s (1,024 k-points, bands at 53 k-points) on 4 vCPUs (Intel Xeon).", "r²SCAN DFPT permittivity and Born charges with their ground state (2 atoms, 8×8×8 k-mesh, 8×8×8 k-mesh for the field's response in a reduced basis, 12×12×12 k-mesh for the sum of the electric susceptibility): 5 s on 4 vCPUs (Intel Xeon).", "Together these used 10 vCPU-minutes."]}}